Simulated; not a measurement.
{"title": "First ligand exchange, on β-Si₃N₄(0001) with 6.0 NH₂ and 6.0 NH per nm²: Sb(NMe₂)₃ binds at N–H and loses NMe₂ as HNMe₂", "sort": "first ligand exchange", "process": "Steps of this sort occur in a precursor's half-cycle of atomic layer deposition. These molecules and this surface are one of many combinations that were calculated for comparison, and need not be a working process.", "equation": "N–H* + Sb(NMe₂)₃ → N–Sb(NMe₂)₂* + HNMe₂", "notation": "A star marks what is bound to the surface. NMe₂ is dimethylamido.", "surface": "β-Si₃N₄(0001) with 6.0 NH₂ and 6.0 NH per nm²", "molecules": ["Sb(NMe₂)₃, tris(dimethylamido)antimony", "HNMe₂, dimethylamine"], "series": [{"series": "on several surfaces: Sb(NMe₂)₃ binds at X–H and loses NMe₂ as HNMe₂", "what_changes": "the surface", "here": "β-Si₃N₄(0001) with 6.0 NH₂ and 6.0 NH per nm²"}, {"series": "on β-Si₃N₄(0001) with 6.0 NH₂ and 6.0 NH per nm²: M(NMe₂)₃ binds at N–H and loses NMe₂ as HNMe₂", "what_changes": "the central atom M", "here": "Sb"}, {"series": "on β-Si₃N₄(0001) with 6.0 NH₂ and 6.0 NH per nm²: SbL₃ binds at N–H and loses L as HL", "what_changes": "the ligand L", "here": "NMe₂"}], "method": {"slab": "The slab was cut from the bulk crystal, with five atomic planes. Its lowest layers are held at the bulk's places, and their cut bonds are capped with H. Its top was annealed with the learned potential PET-MAD-S 1.6, and r²SCAN+rVV10 then chose among several forms. The cell has r²SCAN+rVV10's own lattice constants. The crystal's own narrow channels run straight through the slab, to its held back. For this record DFT relaxed all but the 60 held atoms of the slab's 159 (Si₄₅N₆₉H₄₅), in a periodic cell of 13.16 by 13.16 Å at 120° (1.50 nm²) that is 27.5 Å high.", "dft": "Plane-wave PAW DFT in our DFT code, with a cutoff of 510 eV (around which the plane waves fade out), the Γ point alone, Gaussian smearing of 0.01 eV and a dipole correction. Each gas is one molecule in a box, at the same cutoff. Structures were converged on r²SCAN+rVV10's own forces, to 0.03 eV/Å unless a doubt says otherwise, by our optimiser, in which a learned potential only chooses the next point. Each energy is then a single point with a search for lower electronic states, magnetic ones included. The values in HSE06-D3(BJ), rev-vdW-DF2, RPBE and ωB97M-V are such single points on r²SCAN+rVV10's structures, and not those methods' own minima or saddles. RPBE has no dispersion term, so can put a state that dispersion binds, as it does a large adsorbed molecule, far too high.", "search": "Paths were searched with the potential PET-MAD (PET-MAD-S 1.6, learned from r²SCAN without spin), with D3(BJ) added. From 18 choices of reacting atoms it relaxed 214 poses with the bonds half made, tried to climb from 32 of them to saddles, and drove the bonds from 20 other starts, and found 45 paths, repeats included. The choices were of these sorts: at an NH₂ bonded to one Si, with that group's own hydrogen; at an NH bonded to two Si, with that group's own hydrogen; at an NH₂ bonded to one Si, with the proton of a neighbour, an NH bonded to two Si; at an NH bonded to two Si, with the proton of a neighbour, an NH₂ bonded to one Si; at an NH bonded to two Si, with that group's own hydrogen, from a start that also touches an NH₂ bonded to one Si; at an NH₂ bonded to one Si, with that group's own hydrogen, from a start that also touches an NH bonded to two Si; at an NH₂ bonded to one Si, with that group's own hydrogen, from a start that also touches an NH₂ bonded to one Si. A second learned potential made 188 further searches for saddles and relaxed 200 poses of the adsorbed gas. 8 of the lowest paths were then tried in DFT. The record gives one that runs downhill from the gas if there is one, and otherwise the lowest, preferring those without side reactions. Each saddle has a negative curvature in DFT, and was followed down on both sides. A lower path, or another reaction altogether, may exist. Any barrier between the gas and the path's start wasn't searched for in DFT.", "clusters": "A value “on a cluster” is the slab's in ωB97M-V, plus the named method's less ωB97M-V's on C6H23N4SbSi, which is cut from each structure around the reacting atoms, with H on its 3 cut bonds. A gas is its own cluster. Those runs are our DFT code's, all-electron and scalar-relativistic, with the functionals in x2c-TZVPPall with added diffuse functions, and with no counterpoise correction. CCSD(T) is on restricted Hartree–Fock orbitals, with a frozen core and frozen natural orbitals, in x2c-TZVPPall, and MP2 adds the step to x2c-QZVPPall with diffuse functions, without extrapolating. Whatever the cluster leaves out, such as most of a molecule's binding by dispersion, stays the hybrid's. As a test of the cut, the change from r²SCAN+rVV10 to ωB97M-V in the barrier differs by 0.02 eV between cluster and slab, or 2% of that value.", "zero_point_terms": "They are harmonic, from the vibrations of 16 atoms at and around the reacting bonds, with all the others held. Each is for r²SCAN+rVV10's own states, and needn't suit a method whose value is between others. None is given for a value whose free molecule isn't wholly among those atoms.", "warnings": "The optimiser's points go through the program's interface for dynamics, which can warn of a trajectory's energy whenever the search jumps to an unrelated structure. A real change of electronic state at a given structure shows against its single point, and is then listed as a doubt."}, "known_errors": ["This sort of step missed our check against measurements. Against 4 measured apparent activation energies, of silanes with silica's OH and of water with Al–CH₃, with zero-point terms added, r²SCAN+rVV10 was off by 0.27 eV on average (31% of their mean size), and too low in 2. On the same structures the error was 0.26 eV (30%) in HSE06-D3(BJ), 0.28 eV (33%) in rev-vdW-DF2, 0.48 eV (56%) in RPBE. Of 5 differences over 0.3 eV between those cases, r²SCAN+rVV10 had the right sign in 3, and was off by 0.45 eV (55%) on average. One reference was measured in supercritical CO₂, and one is our slope through two measured rates. No barrier of a metal precursor, or on a nitride, was checked. As a rough test of energies, one molecule's ligand exchanges in r²SCAN+rVV10 released this share of a whole cycle's measured heat, which includes the film's condensation: 72% for Al₂O₃.", "In 97 random steps of this kind, searched with one potential, a second search with twice the tries found a path more than 0.1 eV lower, or one with no barrier, in 16, where barriers averaged 0.9 eV. Three slower ones hadn't ended, and neither search can find a mechanism that wasn't among its routes.", "On our structures, mostly of non-metals, VASP's single points repeated 133 of r²SCAN+rVV10's barriers to 0.008 eV on average (1% of their mean size), and 159 reaction energies to 0.012 eV (1%). A finer k-mesh moved such values by under 0.01 eV on average (under 1%), and by 0.17 eV at most.", "Energies are electronic ones, extrapolated to no smearing, with no zero-point, thermal or entropy terms and no spin–orbit coupling. They hold for this slab and coverage, and the slab's size wasn't varied for this case."], "doubts": ["Some of these results are doubtful; see the notes after them."], "reacting_bonds": {"site_and_mechanism": "at an NH₂ bonded to one Si, with that group's own hydrogen", "bonds_to_form": ["H137–N171", "Sb160–N134"], "bonds_to_break": ["N134–H137"], "bonds_free_to_break_or_stay": ["Sb160–N171"]}, "outcome": "One saddle was found on the path.", "values": [{"quantity": "barrier", "definition": "The energy of the saddle less that of the adsorbed complex. The path itself starts 0.14 eV above the latter, and no barrier between those two was calculated.", "eV": {"r²SCAN+rVV10": 0.85, "CCSD(T) on a cluster": 1.02, "HSE06-D3(BJ)": 0.93, "rev-vdW-DF2": 0.79, "RPBE": 1.0, "ωB97M-V": 1.07}, "agreement": "The slab's 4 methods with dispersion span 0.28 eV, or 33% of r²SCAN+rVV10's value.", "zero_point_term_to_add_eV": {"r²SCAN+rVV10": -0.08}}, {"quantity": "saddle's energy from the gas", "definition": "The energy of the saddle less that of the reactants apart. It's negative where the saddle lies below the gas's level.", "eV": {"r²SCAN+rVV10": 0.2, "CCSD(T) on a cluster": 0.3, "HSE06-D3(BJ)": 0.12, "rev-vdW-DF2": 0.25, "RPBE": 1.58, "ωB97M-V": 0.33}, "agreement": "The slab's 4 methods with dispersion agree on the sign, and span 0.21 eV, or 105% of r²SCAN+rVV10's value. RPBE, without dispersion, has the same sign as r²SCAN+rVV10."}, {"quantity": "reverse barrier", "definition": "The energy of the saddle less that of the path's end.", "eV": {"r²SCAN+rVV10": 0.35, "CCSD(T) on a cluster": 0.42, "HSE06-D3(BJ)": 0.35, "rev-vdW-DF2": 0.31, "RPBE": 0.23, "ωB97M-V": 0.45}, "agreement": "The slab's 4 methods with dispersion span 0.14 eV, or 40% of r²SCAN+rVV10's value.", "zero_point_term_to_add_eV": {"r²SCAN+rVV10": -0.15}}, {"quantity": "largest rise", "definition": "Each method's own largest rise from one state to a later one, between the reactants and the products, among the states that it calculated. In r²SCAN+rVV10 it's from the adsorbed complex to the saddle.", "eV": {"r²SCAN+rVV10": 0.85, "CCSD(T) on a cluster": 1.02, "HSE06-D3(BJ)": 0.93, "rev-vdW-DF2": 0.79, "RPBE": 1.58, "ωB97M-V": 1.07}, "agreement": "The slab's 4 methods with dispersion span 0.28 eV, or 33% of r²SCAN+rVV10's value.", "zero_point_term_to_add_eV": {"r²SCAN+rVV10": -0.08}}, {"quantity": "adsorption energy", "definition": "The energy of the adsorbed complex less that of the reactants apart. It's negative where the gas binds, before it reacts. Only places near the reacting sites were searched.", "eV": {"r²SCAN+rVV10": -0.66, "CCSD(T) on a cluster": -0.73, "HSE06-D3(BJ)": -0.81, "rev-vdW-DF2": -0.53, "RPBE": 0.57, "ωB97M-V": -0.74}, "agreement": "The slab's 4 methods with dispersion agree on the sign, and span 0.28 eV, or 42% of r²SCAN+rVV10's value. RPBE, without dispersion, has the opposite sign to r²SCAN+rVV10."}, {"quantity": "reaction energy", "definition": "The energy of the products apart less that of the reactants apart. It's negative where the step releases energy. The surface after was relaxed from this path's end, and may not be in its lowest form.", "eV": {"r²SCAN+rVV10": -0.51, "CCSD(T) on a cluster": -0.63, "HSE06-D3(BJ)": -0.7, "rev-vdW-DF2": -0.42, "RPBE": 0.22, "ωB97M-V": -0.63}, "agreement": "The slab's 4 methods with dispersion agree on the sign, and span 0.28 eV, or 55% of r²SCAN+rVV10's value. RPBE, without dispersion, has the opposite sign to r²SCAN+rVV10."}, {"quantity": "reaction energy to the lowest product found", "definition": "The same equation's energy, to the lowest product of a separate search over sites and conformers, which a learned potential proposed and DFT relaxed. No path to that product was calculated. This case's series take this value. Its route or site, before it relaxed: at an NH₂ bonded to one Si, with the proton of a neighbour, an NH bonded to two Si. In it N104 is bonded to H140, Si68 and Si91; N134 is bonded to H137, Si86 and Sb160; H140 is bonded to N104; Sb160 is bonded to N134, N162 and N180.", "eV": {"r²SCAN+rVV10": -0.57, "HSE06-D3(BJ)": -0.75, "rev-vdW-DF2": -0.48, "RPBE": 0.13, "ωB97M-V": -0.67}, "agreement": "The slab's 4 methods with dispersion agree on the sign, and span 0.27 eV, or 47% of r²SCAN+rVV10's value. RPBE, without dispersion, has the opposite sign to r²SCAN+rVV10."}, {"quantity": "reaction energy before anything leaves", "definition": "The energy of the path's end less that of the reactants apart.", "eV": {"r²SCAN+rVV10": -0.15, "CCSD(T) on a cluster": -0.12, "HSE06-D3(BJ)": -0.23, "rev-vdW-DF2": -0.05, "RPBE": 1.34, "ωB97M-V": -0.12}, "agreement": "The slab's 4 methods with dispersion agree on the sign, and span 0.18 eV, or 120% of r²SCAN+rVV10's value. RPBE, without dispersion, has the opposite sign to r²SCAN+rVV10."}, {"quantity": "desorption energy of what leaves", "definition": "The energy of the products apart less that of the path's end. It includes the surface's relaxation afterwards, and no barrier to it was searched for.", "eV": {"r²SCAN+rVV10": -0.36, "CCSD(T) on a cluster": -0.51, "HSE06-D3(BJ)": -0.48, "rev-vdW-DF2": -0.37, "RPBE": -1.12, "ωB97M-V": -0.51}, "agreement": "The slab's 4 methods with dispersion agree on the sign, and span 0.15 eV, or 42% of r²SCAN+rVV10's value. RPBE, without dispersion, has the same sign as r²SCAN+rVV10.", "zero_point_term_to_add_eV": {"r²SCAN+rVV10": -0.08}}], "rate_constants": {"about": "log₁₀ of rates in s⁻¹ over one saddle at one site, by harmonic transition-state theory. Each takes its method's energies, and r²SCAN+rVV10's quantum vibrations of the atoms that the zero-point terms cover, with those under 50 cm⁻¹ raised to that. The spread is that of the methods with dispersion. It isn't the whole error, since tunnelling, other paths, anharmonic motion and the other atoms' entropy are left out. None is given where a barrier is too low for the theory, or from a molecule that the method binds by under 3kT. They haven't been checked against measurements, and aren't rates of growth or etching.", "tables": [{"of": "From the adsorbed complex over the saddle. The molecule can desorb instead, so this doesn't rank gases by how readily they react.", "rates": [{"celsius": 100, "log10_per_second": {"r²SCAN+rVV10": 1.7, "CCSD(T) on a cluster": -0.6, "HSE06-D3(BJ)": 0.7, "rev-vdW-DF2": 2.6, "RPBE": null, "ωB97M-V": -1.3}, "spread_in_decades": 3.9}, {"celsius": 200, "log10_per_second": {"r²SCAN+rVV10": 3.9, "CCSD(T) on a cluster": 2.1, "HSE06-D3(BJ)": 3.1, "rev-vdW-DF2": 4.6, "RPBE": null, "ωB97M-V": 1.6}, "spread_in_decades": 3.0}, {"celsius": 300, "log10_per_second": {"r²SCAN+rVV10": 5.4, "CCSD(T) on a cluster": 3.9, "HSE06-D3(BJ)": 4.7, "rev-vdW-DF2": 5.9, "RPBE": null, "ωB97M-V": 3.4}, "spread_in_decades": 2.5}, {"celsius": 400, "log10_per_second": {"r²SCAN+rVV10": 6.4, "CCSD(T) on a cluster": 5.1, "HSE06-D3(BJ)": 5.8, "rev-vdW-DF2": 6.9, "RPBE": null, "ωB97M-V": 4.7}, "spread_in_decades": 2.2}]}]}, "states": {"about": "All of these are r²SCAN+rVV10's, unless a key names another method. An atom's number is its place in the cell, and a bonded neighbour is any atom within about 1.3 times the sum of the covalent radii, which at a saddle can be a mere contact. Energies count from the surface before the step, with any arriving gas far away. An imaginary wavenumber is from DFT's curvature along a direction that the optimiser's model gave, so its size is a lower limit. Stiff vibrations are the harmonic ones above 1300 cm⁻¹, of the atoms around the reacting bonds alone. A slab's gap and edges are those of the whole thin slab at its k-points, surface states and underside included, so they aren't the material's own. Where a molecule has no bound empty level, its LUMO is a state of its box. The dipole is the whole cell's, and is positive where its positive end is on top.", "in_order": [{"state": "the surface before the step", "is": "a minimum", "lengths_Å": {"N134–H137": 1.01}, "stiff_vibrations_per_cm": [1536, 3524, 3625], "bonded_neighbours_Å": {"N134": "H140 1.01, H137 1.01, Si86 1.73", "H137": "N134 1.01"}, "bader_charges_e": {"N134": -1.57, "H137": 0.36}, "gap_eV": {"r²SCAN+rVV10": 3.73, "HSE06-D3(BJ)": 4.21}, "band_edges_from_the_vacuum_eV": {"r²SCAN+rVV10": {"highest_filled": -4.25, "lowest_empty": -0.52}, "HSE06-D3(BJ)": {"highest_filled": -4.84, "lowest_empty": -0.63}}, "dipole_e_Å": 0.76}, {"state": "the arriving gas", "is": "a molecule of SbC₆H₁₈N₃", "lengths_Å": {"Sb160–N171": 2.03}, "bonded_neighbours_Å": {"Sb160": "N171 2.03, N162 2.03, N180 2.05", "N171": "C170 1.45, C172 1.45, Sb160 2.03"}, "bader_charges_e": {"Sb160": 1.58, "N171": -1.25}, "homo_lumo_gap_eV": {"r²SCAN+rVV10": 3.8, "HSE06-D3(BJ)": 4.56}}, {"state": "the adsorbed complex", "is": "a minimum off the path, the lowest that was found with the gas whole, which may lie at another site", "energy_eV": -0.66, "lengths_Å": {"Sb160–N171": 2.06, "Sb160–N153": 3.33, "Sb160–N134": 3.37}, "bonded_neighbours_Å": {"N134": "H140 1.01, H137 1.01, Si86 1.73", "N153": "H159 1.01, H156 1.01, Si93 1.73", "Sb160": "N162 2.04, N171 2.06, N180 2.06", "N171": "C172 1.44, C170 1.45, Sb160 2.06"}, "bader_charges_e": {"N134": -1.56, "N153": -1.57, "Sb160": 1.65, "N171": -1.24, "sum over the atoms from the gas": -0.01}, "gap_eV": {"r²SCAN+rVV10": 3.7, "HSE06-D3(BJ)": 4.23}, "dipole_e_Å": 0.53}, {"state": "the path's start", "is": "a minimum", "energy_eV": -0.52, "lengths_Å": {"H137–N171": 2.44, "Sb160–N134": 3.7, "N134–H137": 1.01, "Sb160–N171": 2.04}}, {"state": "the saddle", "is": "a saddle", "energy_eV": 0.2, "lengths_Å": {"H137–N171": 1.23, "Sb160–N134": 2.49, "N134–H137": 1.38, "Sb160–N171": 2.22}, "angles_deg": {"N134–H137–N171": 148, "Sb160–N171–H137": 79, "H137–N134–Sb160": 67, "N171–Sb160–N134": 64}, "imaginary_wavenumber_per_cm": 1060, "bonded_neighbours_Å": {"N134": "H140 1.02, Si86 1.72, Sb160 2.49", "H137": "N171 1.23", "Sb160": "N180 2.05, N162 2.08, N171 2.22, N134 2.49", "N171": "H137 1.23, C170 1.46, C172 1.46, Sb160 2.22"}, "bader_charges_e": {"N134": -1.76, "H137": 0.49, "Sb160": 1.62, "N171": -1.19}, "gap_eV": {"r²SCAN+rVV10": 3.3, "HSE06-D3(BJ)": 4.07}, "dipole_e_Å": 0.63}, {"state": "the path's end", "is": "a minimum", "energy_eV": -0.15, "lengths_Å": {"H137–N171": 1.02, "Sb160–N134": 2.19, "N134–H137": 2.27, "Sb160–N171": 2.39}, "bonded_neighbours_Å": {"N134": "H140 1.02, Si86 1.71, Sb160 2.19", "H137": "N171 1.02", "Sb160": "N180 2.05, N162 2.14, N134 2.19, N171 2.39", "N171": "H137 1.02, C170 1.46, C172 1.47, Sb160 2.39"}, "bader_charges_e": {"N134": -1.77, "H137": 0.4, "Sb160": 1.64, "N171": -1.1}, "gap_eV": {"r²SCAN+rVV10": 3.03, "HSE06-D3(BJ)": 3.86}, "dipole_e_Å": 0.6}, {"state": "the surface after the step", "is": "a minimum", "lengths_Å": {"Sb160–N134": 2.02}, "stiff_vibrations_per_cm": [3462], "bonded_neighbours_Å": {"N134": "H140 1.02, Si86 1.73, Sb160 2.02", "Sb160": "N134 2.02, N162 2.05, N180 2.05"}, "bader_charges_e": {"N134": -1.74, "Sb160": 1.6}, "gap_eV": {"r²SCAN+rVV10": 3.7, "HSE06-D3(BJ)": 4.2}, "band_edges_from_the_vacuum_eV": {"r²SCAN+rVV10": {"highest_filled": -4.42, "lowest_empty": -0.72}, "HSE06-D3(BJ)": {"highest_filled": -5.01, "lowest_empty": -0.81}}, "dipole_e_Å": 0.62}, {"state": "the leaving gas", "is": "a molecule of C₂H₇N", "lengths_Å": {"H137–N171": 1.01}, "bonded_neighbours_Å": {"H137": "N171 1.01", "N171": "H137 1.01, C170 1.45, C172 1.45"}, "bader_charges_e": {"H137": 0.34, "N171": -1.03}, "homo_lumo_gap_eV": {"r²SCAN+rVV10": 5.15, "HSE06-D3(BJ)": 5.6}}]}, "structures": {"about": "Positions in Å of the reacting groups and the atoms that hold them, with the vacuum along +z. The slab is periodic in its plane, so two bonded atoms may be printed a cell apart. The minima and saddles are r²SCAN+rVV10's.", "the path's start": "Si86 1.53 9.81 13.02; N134 2.08 8.94 14.41; H137 1.84 9.36 15.29; H140 1.81 7.96 14.42; Sb160 3.24 10.28 17.65; C161 3.55 9.93 20.68; N162 3.67 10.84 19.56; C163 3.48 12.22 19.92; H164 2.56 10.01 21.17; H165 3.69 8.90 20.34; H166 4.31 10.15 21.43; H167 3.55 12.87 19.05; H168 4.25 12.54 20.64; H169 2.50 12.41 20.40; C170 1.26 8.12 18.60; N171 1.49 9.24 17.71; C172 0.26 9.91 17.33; H173 0.68 7.34 18.08; H174 0.69 8.41 19.50; H175 2.21 7.69 18.91; H176 -0.29 10.32 18.18; H177 0.47 10.74 16.64; H178 -0.41 9.22 16.80; C179 4.14 7.52 16.87; N180 4.30 8.55 17.88; C181 5.69 8.70 18.27; H182 3.09 7.44 16.57; H183 4.44 6.55 17.30; H184 4.74 7.69 15.97; H185 5.81 9.52 18.98; H186 6.37 8.88 17.42; H187 6.03 7.78 18.77", "the saddle": "Si86 1.52 9.80 13.06; N134 1.91 8.98 14.52; H137 0.89 8.98 15.45; H140 2.01 7.98 14.34; Sb160 2.54 10.12 16.64; C161 2.18 9.81 19.78; N162 2.35 10.67 18.63; C163 2.11 12.06 18.93; H164 1.15 9.86 20.19; H165 2.40 8.78 19.50; H166 2.86 10.10 20.59; H167 2.24 12.67 18.03; H168 2.80 12.44 19.69; H169 1.09 12.25 19.30; C170 0.37 7.91 17.36; N171 0.54 9.15 16.61; C172 -0.50 10.12 16.93; H173 -0.57 7.43 17.07; H174 0.35 8.09 18.44; H175 1.19 7.23 17.15; H176 -0.35 10.54 17.93; H177 -0.48 10.94 16.20; H178 -1.49 9.66 16.88; C179 3.83 7.36 16.35; N180 3.59 8.47 17.25; C181 4.82 8.80 17.97; H182 2.90 6.98 15.92; H183 4.29 6.53 16.92; H184 4.51 7.59 15.51; H185 4.66 9.68 18.60; H186 5.67 9.01 17.30; H187 5.10 7.96 18.61", "the path's end": "Si86 1.55 9.80 13.06; N134 2.05 9.02 14.49; H137 0.13 8.78 15.66; H140 1.90 8.01 14.46; Sb160 2.35 10.09 16.38; C161 1.96 9.82 19.61; N162 2.06 10.63 18.43; C163 1.76 12.01 18.68; H164 0.95 9.82 20.05; H165 2.24 8.79 19.38; H166 2.64 10.18 20.40; H167 1.86 12.60 17.76; H168 2.44 12.45 19.43; H169 0.73 12.18 19.07; C170 0.21 7.77 17.44; N171 0.24 9.01 16.65; C172 -0.77 9.98 17.08; H173 -0.73 7.24 17.29; H174 0.32 8.02 18.49; H175 1.05 7.13 17.15; H176 -0.46 10.38 18.04; H177 -0.83 10.79 16.35; H178 -1.76 9.51 17.18; C179 3.75 7.35 16.30; N180 3.45 8.52 17.10; C181 4.60 8.89 17.91; H182 2.84 6.92 15.87; H183 4.19 6.58 16.95; H184 4.45 7.53 15.48; H185 4.41 9.83 18.44; H186 5.52 9.02 17.31; H187 4.81 8.12 18.66"}, "notes_on_the_results": {"doubts": ["The products apart lie below the path's end, so the surface or the molecule has rearranged, and the desorption energy is no plain binding energy."]}, "run_times": ["search for the step's paths with the learned potential PET-MAD and D3(BJ) (187 atoms): 8,767 s on 16 vCPUs (AMD EPYC).", "first guesses at the step's saddles with the learned potential PET-MAD and D3(BJ) (187 atoms): 650 s on 16 vCPUs (Intel Xeon).", "searches for saddles and their ends with a learned potential, and not DFT, 3 runs (187 atoms): 34 to 336 s each on one shared H100.", "turning groups about their bonds, with no energies: 4 s on 4 vCPUs (AMD EPYC).", "relaxations with a learned potential, and not DFT, 2 runs (177 to 187 atoms): 36 to 69 s each on one shared H100.", "checks of the proposed structures with the learned potential PET-MAD and D3(BJ), 2 runs (187 atoms): 246 to 479 s each on 8 vCPUs (Intel Xeon).", "r²SCAN+rVV10 relaxation in our DFT code, with the learned potential PET-MAD choosing the steps, 10 runs (159 to 187 atoms): 34 to 183 s each on 16 vCPUs (AMD EPYC, Intel Xeon).", "r²SCAN+rVV10 single point in our DFT code, with a search for lower electronic states, 13 runs (159 to 187 atoms): 48 to 216 s each on 16 vCPUs (AMD EPYC, Intel Xeon).", "r²SCAN+rVV10 relaxation of a molecule in our DFT code, with the learned potential PET-MAD choosing the steps (28 atoms): 37 s on 16 vCPUs (AMD EPYC).", "r²SCAN+rVV10 single point of a molecule in our DFT code, with a search for lower electronic states (28 atoms): 56 s on 16 vCPUs (AMD EPYC 9755).", "r²SCAN+rVV10 search for saddles and their ends in our DFT code, with the learned potential PET-MAD choosing the steps (187 atoms): 1,390 s on 16 vCPUs (AMD EPYC).", "search for the lowest product with the learned potential PET-MAD and D3(BJ) (187 atoms): 1,392 s on 16 vCPUs (AMD EPYC).", "r²SCAN+rVV10 relaxation of a molecule in our DFT code, with the learned potential PET-MAD choosing the steps, 2 runs (10 atoms): 21 to 75 s each on 8 vCPUs (AMD EPYC, Intel Xeon).", "r²SCAN+rVV10 single point of a molecule in our DFT code, with a search for lower electronic states, 2 runs (10 atoms): 21 to 58 s each on 8 vCPUs (AMD EPYC, Intel Xeon).", "rev-vdW-DF2 single point in our DFT code, with a search for lower electronic states, 2 runs (159 to 177 atoms): 31 to 106 s each on 16 vCPUs (AMD EPYC, Intel Xeon).", "RPBE single point in our DFT code, with a search for lower electronic states, 2 runs (159 to 177 atoms): 21 to 43 s each on 16 vCPUs (AMD EPYC, Intel Xeon).", "HSE06-D3(BJ) single point in our DFT code, with a search for lower electronic states (177 atoms): 16 s on one H100.", "ωB97M-V single point in our DFT code, with a search for lower electronic states (177 atoms): 28 s on one H100.", "rev-vdW-DF2 single point of a molecule in our DFT code, with a search for lower electronic states (28 atoms): 46 s on 16 vCPUs (Intel Xeon).", "RPBE single point of a molecule in our DFT code, with a search for lower electronic states (28 atoms): 16 s on 16 vCPUs (Intel Xeon).", "HSE06-D3(BJ) single point of a molecule in our DFT code, with a search for lower electronic states (28 atoms): 11 s on one H100.", "ωB97M-V single point of a molecule in our DFT code, with a search for lower electronic states (28 atoms): 144 s on 16 vCPUs (AMD EPYC 9755).", "rev-vdW-DF2 single point of a molecule in our DFT code, with a search for lower electronic states (10 atoms): 26 s on 8 vCPUs (Intel Xeon).", "RPBE single point of a molecule in our DFT code, with a search for lower electronic states (10 atoms): 21 s on 8 vCPUs (Intel Xeon).", "HSE06-D3(BJ) single point of a molecule in our DFT code, with a search for lower electronic states (10 atoms): 51 s on 8 vCPUs (Intel Xeon).", "ωB97M-V single point of a molecule in our DFT code, with a search for lower electronic states (10 atoms): 138 s on 8 vCPUs (Intel Xeon).", "HSE06-D3(BJ) single point in our DFT code, with a search for lower electronic states (159 atoms): 18 s on one H200.", "ωB97M-V single point in our DFT code, with a search for lower electronic states (159 atoms): 23 s on one H200.", "rev-vdW-DF2 single points on 4 structures in our DFT code, with a search for lower electronic states (187 atoms): 709 s on 16 vCPUs (Intel Xeon).", "RPBE single points on 4 structures in our DFT code, with a search for lower electronic states (187 atoms): 267 s on 16 vCPUs (Intel Xeon).", "HSE06-D3(BJ) single points on 4 structures in our DFT code, with a search for lower electronic states (187 atoms): 70 s on one H100.", "ωB97M-V single points on 4 structures in our DFT code, with a search for lower electronic states (187 atoms): 125 s on one H100.", "r²SCAN+rVV10 force constants by finite differences in our DFT code, 6 runs (28 to 187 atoms): 237 to 1,697 s each on 16 vCPUs (AMD EPYC, Intel Xeon).", "r²SCAN+rVV10 force constants by finite differences in our DFT code (10 atoms): 449 s on 8 vCPUs (Intel Xeon).", "single points of a molecule or a capped cluster in HSE06-D3(BJ), ωB97M-V, r²SCAN+rVV10, in a triple-zeta basis, in our DFT code, 7 runs (7 to 35 atoms): 4 to 83 s each on 8 vCPUs (AMD EPYC, AMD EPYC 9755).", "CCSD(T) of a molecule or a capped cluster in a triple-zeta basis, with MP2 in a quadruple-zeta one, in our DFT code, 2 runs (7 to 10 atoms): 8 to 19 s each on 8 vCPUs (AMD EPYC, AMD EPYC 9755).", "CCSD(T) of a molecule or a capped cluster in a triple-zeta basis, with MP2 in a quadruple-zeta one, in our DFT code, 5 runs (25 to 35 atoms): 118 to 801 s each on 32 vCPUs (AMD EPYC, Intel Xeon)."]}